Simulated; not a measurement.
{"formula": "Ta2BSb", "space_group": "P6_3/mmc", "property": "Mössbauer parameters", "of": {"nucleus": "121Sb"}, "method": {"name": "r²SCAN", "program": "dft", "known_error": "In our tests its isomer shifts missed 16 measured ones by 0.5 mm/s on average, and its quadrupole couplings missed 83 measured ones of various elements, three of them Sb's, by 10% in the median."}, "notes": ["The parameters are for atoms at rest. Velocities are for the γ ray of 37.13 keV. The coupling is eQVzz, for the ground level's tabulated quadrupole moment Q of −543 mb (Stone, IAEA, INDC(NDS)-0833, 2021).", "The isomer shift is against InSb, from the density at the nucleus by a straight line that is fitted to the measured shifts of 16 sites. In our tests that line put InSb itself at +0.47 mm/s, and not at zero. How well it ranks similar crystals hasn't been tested.", "Spin–orbit coupling is left out, which can move the gradients at and beside Ta and Sb. In our tests it moved some heavy elements' by next to nothing, and Bi's in Bi₂Se₃ by over half."], "values": {"sites": {"Sb": {"isomer_shift_mm_per_s": 1.27, "quadrupole_coupling_mm_per_s": 4.78, "Vzz_1e21_V_per_m2": -10.9, "asymmetry": 0, "Vzz_axis": "along c"}}}, "structure": {"cell": {"a": 3.439, "c": 12.758}, "sites": [["Ta", "4f", "1/3", "2/3", 0.5888], ["B", "2a", 0, 0, 0], ["Sb", "2c", "1/3", "2/3", 0.25]], "relaxed_in": "r²SCAN", "starting_structure": "a calculated one from the Open Quantum Materials Database"}, "ground_state": {"method": "r²SCAN", "program": "dft", "energy_above_hull_meV_per_atom": 93, "magnetic_order": "none"}, "notes_on_the_results": {"notes": ["By Löwdin's projections, Sb's valence shell holds 1.52 s and 3.54 p electrons, of which the p orbital along the axis of Vzz holds 1.25 electrons, and the two across it 1.14 each on average. These counts move charge from anions to cations, so they compare only between sites with like neighbours, and to about 0.03 electron. In our tests an imbalance of under 0.2 electron followed the gradient poorly. In a few test crystals an s electron was worth about −19 mm/s of shift, and a p electron +1."]}, "run_times": {"this_property": ["r²SCAN single point with electric field gradients (8 atoms, 4,032 k-points): 7 s on 16 vCPUs (AMD EPYC).", "r²SCAN single point with electric field gradients (8 atoms, 1,805 k-points): 25 s on 4 vCPUs (Intel Xeon).", "r²SCAN single point (8 atoms, 784 k-points): 19 s on 4 vCPUs (Intel Xeon).", "Together these used 4.8 vCPU-minutes."]}}